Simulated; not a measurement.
{"formula": "Rb2SrV4O12", "space_group": "P4/nbm", "property": "elastic stiffness", "method": {"name": "r²SCAN, from the stresses under strains of about 1% with the atoms relaxed, at 0 K", "program": "dft", "known_error": "In our tests of r²SCAN on semiconductors and insulators without moments, the bulk modulus was typically 6% from the measured one (167 crystals), and the shear modulus 4%, mostly too high (57)."}, "notes": ["The constants are the independent ones, in Voigt's notation, with x along a and y in the plane of a and b.", "The first three moduli are a polycrystal's, as Hill's means of Reuss's and Voigt's bounds, and they give the sound speeds and the Debye temperature. The hydrostatic bulk modulus is a single crystal's, in the limit of zero pressure. The minimum conductivity is Cahill's estimate of what vibrations alone would carry in the same solid fully disordered, at high temperature, and isn't the crystal's.", "An elastically stable crystal can still have unstable vibrations.", "The remaining notes are on the crystal's structure and ground state.", "In a chromate or an alkali metal's vanadate, the gap in r²SCAN can be too wide, as four were by 15 to 23% in our tests."], "structure": {"origin_choice": 2, "cell": {"a": 11.063, "c": 5.488}, "sites": [["Rb", "4e", 0, 0, 0], ["Sr", "2a", 0.25, 0.25, 0], ["V", "8l", 0.5284, 0.25, 0.5], ["O", "8m", 0.1217, 0.8783, 0.4322], ["O", "16n", 0.0559, 0.2208, 0.261]], "relaxed_in": "r²SCAN", "starting_structure": "a calculated one from the Materials Project"}, "values": {"bulk_modulus_GPa": 44.5, "shear_modulus_GPa": 23.2, "young_modulus_GPa": 59.2, "poisson_ratio": 0.28, "elastically_stable": true, "elastic_constants_GPa": {"C11": 78.5, "C12": 33.9, "C13": 26.9, "C33": 69.6, "C44": 22.7, "C66": 24.4}, "density_g_per_cm3": 3.23, "hydrostatic_bulk_modulus_GPa": 44.3, "bulk_modulus_bounds_GPa": [44.3, 44.7], "shear_modulus_bounds_GPa": [23.1, 23.2], "universal_anisotropy_index": 0.03, "bulk_over_shear_modulus": 1.92, "young_moduli_along_x_y_z_GPa": [60.0, 60.0, 56.7], "linear_compressibilities_along_x_y_z_per_TPa": [6.7, 6.7, 9.19], "longitudinal_sound_speed_km_per_s": 4.83, "transverse_sound_speed_km_per_s": 2.68, "mean_sound_speed_km_per_s": 2.98, "debye_temperature_K": 341, "minimum_lattice_thermal_conductivity_W_per_m_K": 0.83}, "ground_state": {"method": "r²SCAN", "program": "dft", "energy_above_hull_meV_per_atom": 2, "magnetic_order": "none"}, "run_times": {"this_property": ["r²SCAN relaxation in a fixed cell for the elastic constants, 5 runs (38 atoms, 32 k-points): from 66 s (6 steps) to 2.5 min (7 steps) on 4 vCPUs, summing to 8.5 min."]}}